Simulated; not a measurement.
{"formula": "Ba2Au3Bi5", "space_group": "Ibam", "property": "electric field gradients and quadrupole couplings", "method": {"name": "r²SCAN+rVV10", "program": "dft", "known_error": "These runs use's own PAW data, which differ from the ground state's."}, "notes": ["Spin–orbit coupling is left out, which can move the gradients at and beside Au and Bi. In our tests it moved some heavy elements' by next to nothing, and Bi's in Bi₂Se₃ by over half."], "caution": "Some of these results are doubtful; see the notes after them.", "structure": {"cell": {"a": 10.676, "b": 15.816, "c": 7.288}, "sites": [["Ba", "8j", 0.2376, 0.1172, 0], ["Au", "4a", 0, 0, 0.25], ["Au", "8j", 0.1231, 0.3858, 0], ["Bi", "4b", 0.5, 0, 0.25], ["Bi", "8g", 0, 0.2695, 0.25], ["Bi", "8j", 0.1162, 0.8848, 0]], "relaxed_in": "r²SCAN+rVV10", "starting_structure": "a calculated one from the Alexandria database"}, "values": {"sites": {"Ba": {"Vzz_1e21_V_per_m2": 3.88, "asymmetry": 0.37, "isotope": "137Ba", "quadrupole_coupling_size_MHz": 22.1, "highest_NQR_line_MHz": 11.3}, "Au1": {"Vzz_1e21_V_per_m2": -3.12, "asymmetry": 0.44, "isotope": "197Au", "quadrupole_coupling_size_MHz": 41.2, "highest_NQR_line_MHz": 21.3}, "Au2": {"Vzz_1e21_V_per_m2": -6.95, "asymmetry": 0.06, "isotope": "197Au", "quadrupole_coupling_size_MHz": 91.9, "highest_NQR_line_MHz": 46.0}, "Bi1": {"Vzz_1e21_V_per_m2": -48.3, "asymmetry": 0.19, "Vzz_axis": "along a", "isotope": "209Bi", "quadrupole_coupling_size_MHz": 493, "highest_NQR_line_MHz": 82.0}, "Bi2": {"Vzz_1e21_V_per_m2": -59.9, "asymmetry": 0.02, "Vzz_axis": "along a", "isotope": "209Bi", "quadrupole_coupling_size_MHz": 611, "highest_NQR_line_MHz": 102}, "Bi3": {"Vzz_1e21_V_per_m2": 31.5, "asymmetry": 0.51, "Vzz_axis": "along b", "isotope": "209Bi", "quadrupole_coupling_size_MHz": 321, "highest_NQR_line_MHz": 52.4}}}, "ground_state": {"method": "r²SCAN+rVV10", "program": "dft", "energy_above_hull_meV_per_atom": 74, "magnetic_order": "none"}, "notes_on_the_results": {"notes": ["The gradients are for atoms at rest. Vzz is the tensor's principal value of largest size. A coupling is the size of eQVzz/h, for the isotope's tabulated quadrupole moment Q (Stone, IAEA, INDC(NDS)-0833, 2021, and for Bi arXiv:2503.19488). A site's number counts its element's sites in the structure's order.", "By Löwdin's projections in the DFT code, Bi1's p orbital along the axis of Vzz holds 1.30 electrons, and the two across it 1.07 each on average; Bi2's p orbital along the axis of Vzz holds 1.31 electrons, and the two across it 1.02 each on average; Bi3's p orbital along the axis of Vzz holds 1.05 electrons, and the two across it 1.21 each on average. These counts move charge from anions to cations, so they compare only between sites with like neighbours, and to about 0.03 electron. In our tests such counts followed large changes of a gradient, but not always those of about 10%.", "The gradient at Au1 and Au2 is less sure than the known error says. Those of linear gold(I) were 11 to 38% too small, and those of square-planar gold(III) up to 1.9 mm/s off, most of all where the measured one is near zero.", "At Ba, Au1 and Au2, a coarser mesh of k-points may change the gradient by up to a quarter, or by 0.04 × 10²¹ V/m² where it is small."]}, "run_times": {"this_property": ["r²SCAN+rVV10 single point with electric field gradients (20 atoms, 288 k-points): 2.0 min on 4 vCPUs (Intel Xeon).", "r²SCAN+rVV10 single point with electric field gradients on a coarser k-mesh as a check (20 atoms, 160 k-points): 4.2 min on 4 vCPUs (Intel Xeon).", "r²SCAN+rVV10 single point (20 atoms, 160 k-points): 74 s on 16 vCPUs (Intel Xeon).", "Together these used 45 vCPU-minutes."]}}